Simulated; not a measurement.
{"formula": "BaGa2SnSe6", "space_group": "C2/c", "property": "Bader charges", "method": {"name": "r²SCAN+rVV10, with Bader's analysis of the density", "program": "our DFT code", "known_error": "In our tests on over 100 crystals, our DFT code's and VASP's mean charges of an element differed by 0.01 e in the median, and by about 0.3 e at most, in perchlorates, where our DFT code's match a calculation with all the electrons."}, "notes": ["Sites are numbered by element in the order of the structure's list, and are given only where an element's atoms differ by 0.05 e or more.", "A Bader charge is not an oxidation state: in a salt it's usually smaller, and in an alloy it also counts how the atoms share the space.", "Our own script averages the atoms' charges, and gives any maximum of the density on a bond between two like atoms of a non-metal or metalloid to those atoms.", "The values leave out spin–orbit coupling."], "caution": "The crystal's structure or ground state is in some doubt; see the notes after the results.", "structure": {"cell": {"a": 13.845, "b": 12.475, "c": 7.22, "beta": 113.2}, "sites": [["Ba", "4e", 0, 0.1745, 0.25], ["Ga", "8f", 0.2157, 0.0868, 0.8129], ["Sn", "4e", 0, 0.6598, 0.25], ["Se", "8f", 0.1002, 0.4133, 0.1117], ["Se", "8f", 0.1313, 0.0348, 0.0278], ["Se", "8f", 0.1564, 0.2654, 0.6842]], "relaxed_in": "r²SCAN+rVV10", "starting_structure": "a calculated one from the Alexandria database"}, "values": {"mean_charges_e": {"Ba": 1.49, "Ga": 1.09, "Sn": 1.27, "Se": -0.82}, "charges_of_unlike_sites_e": {"Se1": -0.74, "Se2": -0.92, "Se3": -0.82}, "mean_basin_volumes_Å3": {"Ba": 27.7, "Ga": 14.5, "Sn": 20.9, "Se": 34.8}}, "ground_state": {"method": "r²SCAN+rVV10", "program": "our DFT code", "energy_above_hull_meV_per_atom": 91, "magnetic_order": "none"}, "notes_on_the_results": {"notes": ["The remaining notes are on the crystal's structure and ground state.", "At its size, the gap in r²SCAN+rVV10 is typically 20 to 40% too narrow, by our tests, and can be under half the real one."]}, "run_times": {"this_property": ["Our DFT code, r²SCAN+rVV10 single point with Bader charges (20 atoms, 75 k-points): 23 s on 16 vCPUs (AMD EPYC)."]}}